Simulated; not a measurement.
{"formula": "Li2NpO4", "space_group": "Imma", "property": "refractive index and optical absorption", "method": {"name": "r²SCAN by independent particles, moved to HSE06's gap, without excitons, local fields, phonons or spin–orbit coupling", "program": "dft", "known_error": "We have no test on magnets, and in our tests on 54 other crystals with direct gaps over 1.2 eV, it missed the refractive index measured below the gap by 3% on average."}, "notes": ["Spin–orbit coupling, which is left out, splits a partly filled f shell, and may change the gap and this spectrum markedly.", "The onsets share the error of HSE06's gap. We have no test on such magnets, and in our tests on four magnetic dioxides of actinides HSE06 missed the measured gap by 0.3 eV on average.", "The remaining notes are on the crystal's structure and ground state.", "A partly filled 5f shell has several states in r²SCAN, and a calculation can end in one that is up to 0.1 eV per atom above the lowest, with another gap and another ranking of the magnetic orders.", "The ground state's moments on neptunium are the spins alone, without the orbital moments that spin–orbit coupling brings. The real moments on neptunium, and their order, may be quite different, or they may vanish.", "r²SCAN puts the filled 5f levels of neptunium too high and the empty ones too low, so the real gap may be much wider than r²SCAN's, as it was by 1.5 to 2 eV in our tests of three dioxides.", "With spin–orbit coupling a gap in r²SCAN is usually too narrow, so it needn't be nearer the real one than the gap without.", "r²SCAN can choose the wrong magnetic order, or give one to a crystal that really has none."], "caution": "Some of these results are doubtful; see the notes after them.", "values": {"refractive_index_at_long_wavelengths": 1.96, "electronic_permittivity": 3.86, "refractive_index_at_589_nm": 2.01, "refractive_index_at_589_nm_by_polarisation": {"along a": 1.81, "along b": 2.13, "along c": 2.08}, "birefringence_at_long_wavelengths": 0.282, "birefringence_at_589_nm": 0.316, "abbe_number": 29, "onset_of_direct_absorption_at_1_per_μm_eV": 4.26, "onset_above_band_gap_eV": 0.8, "onset_of_direct_absorption_at_10_per_μm_eV": 4.88, "direct_absorption_at_589_nm_per_μm": 0, "efficiency_of_an_ideal_solar_cell_0.5_μm_thick_by_direct_absorption_percent": 0.3}, "structure": {"cell": {"a": 6.012, "b": 6.933, "c": 8.012}, "sites": [["Li", "4c", 0.25, 0.25, 0.25], ["Li", "4e", 0, 0.25, 0.6276], ["Np", "4a", 0, 0, 0], ["O", "8h", 0, 0.0163, 0.2342], ["O", "8i", 0.2197, 0.25, 0.9991]], "relaxed_in": "r²SCAN", "starting_structure": "a calculated one from the Open Quantum Materials Database"}, "ground_state": {"method": "r²SCAN", "program": "dft", "energy_above_hull_meV_per_atom": 41, "magnetic_order": "antiferromagnetic"}, "notes_on_the_results": {"notes": ["Every transition is moved up by 1.96 eV, which makes the least direct gap 3.46 eV, as in HSE06. That is also its band gap.", "The transition across r²SCAN's least direct gap is forbidden or nearly so: its Kane energy 2|p|²/m is under 0.01 eV. The first transition at that point whose mean Kane energy is 1 eV or more lies 2.49 eV higher.", "Direct absorption that is under 1 per μm, but can still matter in a thick piece, begins at the least direct gap of 3.46 eV.", "Some polarisation reaches 1 per μm at 3.57 eV, but from 3.64 to 4.23 eV none does, and only at 4.46 eV do they all. By axis, it is first reached at 4.30 eV along a, 3.57 eV along b and 4.46 eV along c. In between, the strongest absorption falls back to 0.35 per μm, at 4.18 eV.", "Up to 10 eV, the mean ε₂, smoothed by 0.1 eV, has peaks of 2.7 at 5.3 eV, 4.7 at 6.3 eV, 3.5 at 7.9 eV and 4.4 at 9.8 eV.", "The shift exceeds the gap that it corrects, so the strength of the absorption near the edge is uncertain. Where that absorption is strong, the index is uncertain too, even at long wavelengths. In a magnet one shift for all transitions is crude, and those within an ion's own shell, which colour many such crystals, are missing. With Np, spin–orbit coupling could lower the edge by anything from almost nothing to about 1.2 eV, and no value from this spectrum is corrected for that. If p, d or f levels of Np form a band edge, spin–orbit coupling mixes them, which can brighten a weak or forbidden transition, though not one that parity forbids, and can shrink the spread between polarisations. r²SCAN misplaces the f levels of Np, so the transitions from or to them are unreliable.", "A weaker band lies below the main absorption, and the onset at 1 per μm may be either's.", "The remaining notes are on the crystal's structure and ground state.", "The crystal lies 41 meV per atom above another structure of this formula, one built by analogy with a form of Li₂UO₄, in space group Pnma."]}, "run_times": {"this_property": ["HSE06 single point with band energies, 2 runs (28 atoms, 24 k-points, bands at 4 k-points, spin-polarised): 5.6 to 7.0 min each on 16 vCPUs (Intel Xeon).", "PBEsol+U single point, 2 runs (28 atoms, 8 k-points, spin-polarised): 15 to 20 s each on 4 vCPUs (Intel Xeon).", "PBEsol+U search for the lowest filling of the orbitals (28 atoms, 8 k-points, spin-polarised, light settings): 18 s on 4 vCPUs (Intel Xeon).", "r²SCAN single point with independent-particle optics, 2 runs (28 atoms, 108 k-points, spin-polarised): 43 s (1 k-point for the optics, 83 empty bands) and 21 min (124 empty bands, k·p interpolation between the k-points) on 16 vCPUs.", "Together these used 9.1 vCPU-hours."]}}